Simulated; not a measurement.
{"formula": "Hf2NiRuSb2", "space_group": "I-42d", "property": "surface energy and band edges", "of": {"face": "(0 0 1)", "terminations": ["Ru (out of NiRu), with Hf2Sb2 at 1.54 Å beneath it as cut", "Ni (out of NiRu), with Hf2Sb2 at 1.54 Å beneath it as cut"]}, "method": {"name": "r²SCAN on a slab, with HSE06 for the band edges that are marked so", "program": "dft", "known_error": "In our tests on ten faces, ionisation energies were on average 0.4 eV off in HSE06 and 0.8 in r²SCAN, and up to 1.1 and 1.7 too low (MgO), and seven faces' affinities 0.3 and 0.4 eV off on average, and up to 0.9 and 1.2; the surface energy is untested."}, "notes": ["The slab has no spin, so any moment that Ni would take up at the face is left out.", "The band edges given are the crystal's own.", "The surface stress is rough: in our test on one face of a metal, it went from 0.8 to 1.9 N/m with the mesh and the thickness.", "The cut shares one plane's atoms unevenly between the two sides, and a face that ends in a whole plane can have very different values.", "The slab's two sides differ, so its energy and stress are their means, and any pair of numbers is in the order of the terminations.", "The slab is bare and stoichiometric. A learned potential (PET-OMat) chose its cut and starting positions, from which r²SCAN relaxed it, with its middle held. A reconstruction may have been missed.", "The values leave out spin–orbit coupling."], "caution": "Some of these results are doubtful; see the notes after them.", "structure": {"cell": {"a": 6.184, "c": 12.343}, "sites": [["Hf", "8d", 0.2479, 0.25, 0.125], ["Ni", "4a", 0, 0, 0], ["Ru", "4b", 0, 0, 0.5], ["Sb", "8d", 0.7551, 0.25, 0.125]], "relaxed_in": "r²SCAN", "starting_structure": "a calculated one from the Open Quantum Materials Database", "slab": {"atoms": 36, "thickness_A": 18.5, "surface_cell": {"a": 6.18, "b": 6.18, "gamma": 90.0}}}, "values": {"mean_surface_energy_J_per_m2": 1.9, "ionisation_energy_eV": [3.96, 4.16], "electron_affinity_eV": [3.39, 3.58], "ionisation_energy_hse06_eV": [4.18, 4.21], "electron_affinity_hse06_eV": [3.42, 3.45], "work_function_eV": [3.55, 3.74], "mean_tensile_surface_stress_averaged_over_directions_N_per_m": 1.2, "outer_atoms_move_out_from_slab_middle_A": [{"Ru": -0.22}, {"Ni": -0.47}]}, "ground_state": {"method": "r²SCAN", "program": "dft", "energy_above_hull_meV_per_atom": 0, "magnetic_order": "none"}, "notes_on_the_results": {"notes": ["The slab has no gap, because its faces have states of their own or charge passes between them. Moments or a larger reconstruction could open a gap and lower the energy.", "The band edges in HSE06 rest on its gap for the crystal, of 0.76 eV. In our tests on eight semiconductors of Ru or Ir, HSE06's gaps were 0.3 eV wider than measured on average, and r²SCAN's were the nearer in six.", "HSE06 was run on a mesh that is coarse for a slab with no gap, so its band edges are less sure.", "The cut breaks 10.5 Hf–Sb (3.09 Å), 5.2 Hf–Ni (2.67 Å), 5.2 Hf–Ru (2.68 Å), 5.2 Ni–Sb (2.66 Å) and 5.2 Ru–Sb (2.69 Å) bonds per nm², for the two new faces together.", "Another cut of this face gives 1.98 J/m², as the mean of its two sides.", "The remaining notes are on the crystal's structure and ground state.", "Without spin–orbit coupling, a narrow gap in r²SCAN of a compound of Sb, Te, Hg or Tl can be too wide as well as too narrow."]}, "run_times": {"this_property": ["The learned potential PET-OMat, first guess at the structure, which DFT may not use (12 atoms): 10 s on 4 vCPUs (AMD EPYC).", "The learned potential PET-OMat, screening and relaxations of candidate slabs, 4 runs (at most 128 atoms): from 28 s (1 face) to 3.4 min (12 faces) on 16 vCPUs, summing to 5.8 min.", "r²SCAN relaxation in a fixed cell, 14 runs (cell with vacuum): from 49 s (24 atoms, 16 k-points, 6 steps) to 6.9 min (36 atoms, 36 k-points, 7 steps) on 16 vCPUs (Intel Xeon), summing to 33 min.", "r²SCAN single point, 24 runs: from 16 s (24 atoms, 12 k-points, cell with vacuum) to 9.9 min (36 atoms, 72 k-points, cell with vacuum) on 16 vCPUs, summing to 61 min.", "r²SCAN single point, 5 runs: from 23 s (12 atoms, 128 k-points) to 83 s (12 atoms, 140 k-points) on 4 vCPUs (Intel Xeon), summing to 4.8 min.", "r²SCAN single point with band energies, 2 runs (cell with vacuum): 8.3 min (60 atoms, 16 k-points, bands at 20 k-points) and 12 min (72 atoms, 36 k-points, bands at 14 k-points) on 16 vCPUs (Intel Xeon).", "r²SCAN single point with band energies (12 atoms, 75 k-points, bands at 1 k-point): 18 s on 4 vCPUs (Intel Xeon).", "HSE06 single point with band energies (12 atoms, 75 k-points, bands at 3 k-points): 34 s on 16 vCPUs (AMD EPYC).", "HSE06 single point, 5 runs (cell with vacuum): from 2.8 min (24 atoms, 12 k-points) to 17 min (48 atoms, 8 k-points) on 16 vCPUs (Intel Xeon), summing to 32 min.", "Together these used 41 vCPU-hours.", "These runs were for 6 cuts of its faces together."]}}